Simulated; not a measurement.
{"material": "amorphous Ta₅₈Ti₃₅Nb₇ oxide", "family": "optical oxide films and glasses", "design": {"base": "Ta", "second": "Ti", "second_percent": 35, "third": "Nb", "third_percent": 7, "fourth": null, "fourth_percent": 0}, "nominal_atomic_percent": {"Nb": 2.11, "O": 69.92, "Ta": 17.44, "Ti": 10.53}, "method": "The learned potential PET-MAD-S 1.6 cooled 6 melts of about 102 atoms (starting temperature 3900 to 4300 K) at 87 to 96 K/ps, with its pressure corrected to DFT's, to 45% of their starting temperature, and then to 300 K in a few ps. r²SCAN+rVV10 then relaxed each glass's atoms and volume at 0 K. Springs kept the hot anions from pairing. So fast a quench leaves more disorder than a real glass has, and the composition may really crystallise or unmix. VASP then calculated the cells in r²SCAN+rVV10 at one k-point, without spin. A cell counts as relaxed if no force is over 0.15 eV/Å. A learned potential proposes how the ions follow a strain or a field, and directions in which it slides are pinned. That can leave one cell's modulus a fifth too high. The moduli are Voigt's averages, an upper bound. Neighbours are counted within 1.32 times the cation's usual distance to its three nearest anions, and their means are over the cations. The mean bond length averages each kind of bond's median. The formation energy is from the elements' crystals and molecules, whose runs had their own cutoff and k-meshes, with no correction. The electrons' responses are plain r²SCAN's. The spectrum is of independent electrons on a finer mesh, with the empty bands raised by HSE06's shift. Tauc's line is fitted where α is 30,000 to 200,000 per cm, and no gap is given where it ends well below the cells' lowest transitions. The index is at 633 nm, from ε∞ in a finite field, with that spectrum's dispersion.", "check_against_measurements": {"summary": "Against measurements on dense films and bulk glasses of oxides and oxynitrides, this method's mean error, and its root-mean-square error in a change, were: density 1% low and 5% (45 cases); Young's modulus 18% low and 21% (29 cases); index 1% high and 3% (34 cases); dielectric constant κ 3% low and 37% (76 cases); Tauc gap 13% low and 23% (31 cases, and 1 with no value). Over amorphous materials of all sorts, they were 1% high and 2% for 50 bond lengths, and 1% high and 13% for 53 coordination numbers. No formation energy or thermal conductivity was compared.", "properties": {"density": {"bar": "met", "least_change_taken_as_resolved": "12%"}, "Young's modulus": {"bar": "missed, with an error in a change of 21% (23% among films), against a bar of 11% and 64% for predicting no change", "least_change_taken_as_resolved": "26%"}, "refractive index": {"bar": "missed, with an error in a change of 4.1% among films, against a bar of 3.5% and 19% for predicting no change", "least_change_taken_as_resolved": "7%"}, "dielectric constant κ": {"bar": "missed, with an error in a change of 37% (45% among films), against a bar of 15% and 90% for predicting no change", "least_change_taken_as_resolved": "57%"}, "Tauc gap": {"bar": "missed, with an error in a change of 23%, against a bar of 9% and 39% for predicting no change", "least_change_taken_as_resolved": "26%"}, "mean bond length": {"bar": "missed, with an error in a change of 2.7% among films, against a bar of 2% and 22% for predicting no change", "least_change_taken_as_resolved": "4%"}, "mean coordination number": {"bar": "missed, with an error in a change of 13% (15% among films), against a bar of 10% and 69% for predicting no change", "least_change_taken_as_resolved": "17%"}}}, "density_g_per_cm3": {"mean": 6.41, "standard_error": 0.058, "cells": 6}, "youngs_modulus_gpa": {"mean": 99.529, "standard_error": 3.723, "cells": 4}, "refractive_index": {"mean": 2.227, "standard_error": 0.016, "cells": 4}, "static_dielectric_constant": {"mean": 23.201, "standard_error": 1.02, "cells": 4}, "tauc_gap_ev": {"mean": 4.3, "standard_error": 0.044, "cells": 4}, "mean_coordination": {"mean": 5.603, "standard_error": 0.039, "cells": 6}, "mean_bond_length_angstrom": {"mean": 1.95, "standard_error": 0.006, "cells": 6}, "formation_energy_ev_per_atom": {"mean": -3.098, "standard_error": 0.004, "cells": 6}, "reuss_lower_bound_on_youngs_modulus_gpa": 77.81, "neighbours": {"Nb": {"O": {"number": 5.769, "median_distance_angstrom": 1.967}}, "O": {"Nb": {"number": 0.175, "median_distance_angstrom": 1.967}, "Ta": {"number": 1.456, "median_distance_angstrom": 1.974}, "Ti": {"number": 0.778, "median_distance_angstrom": 1.902}}, "Ta": {"O": {"number": 5.822, "median_distance_angstrom": 1.974}}, "Ti": {"O": {"number": 5.203, "median_distance_angstrom": 1.902}}}, "spectrum": {"note": "Near and below the gap it includes the defect states that so fast a quench leaves.", "photon_energy_ev": [3.3, 3.8, 4.3, 4.8, 5.3, 5.8, 6.3, 6.8, 7.3], "epsilon_2": [0.0, 0.0, 0.04, 0.931, 3.309, 5.177, 5.921, 5.933, 5.622]}, "notes_on_the_results": {"remarks": ["Cell 1 gave no elastic constants. They came out unstable, which this method's noise can cause.", "Cell 3 gave no elastic constants. They came out unstable, which this method's noise can cause.", "HSE06's highest filled and lowest empty levels at Γ, which may be a defect's, lie 4.17, 4.39, 4.52, 4.08 eV apart in the cells. It puts the six levels on each side of the gap 1.15 eV further apart, on average, than r²SCAN does.", "Tauc's line is fitted to the cells' mean r²SCAN spectrum of independent electrons, raised by that much, where α is 30,000 to 200,000 cm⁻¹. α first reaches 10,000 cm⁻¹ at 4.45 eV and 100,000 cm⁻¹ at 4.90 eV.", "The cells' own indices are 2.217, 2.187, 2.242, 2.260, and those cells' mean density is 6.431 g/cm³."]}, "run_times": ["melt and quench on the learned potential PET-MAD-S 1.6 (with VASP's single points, to correct its pressure), 6 runs (100 to 103 atoms): 5,015 to 8,744 s each on 4 vCPUs (AMD EPYC, Intel Xeon).", "r²SCAN+rVV10 relaxation in VASP, 6 runs (100 to 103 atoms): 326 to 3,262 s each on 16 vCPUs (AMD EPYC, Intel Xeon).", "r²SCAN response to a field in VASP, 4 runs (100 to 103 atoms): 2,190 to 3,337 s each on 16 vCPUs (AMD EPYC).", "r²SCAN response to a field in VASP (again, by damped steps, as the Born charges had missed their sum rule), 2 runs (103 atoms): 3,954 to 5,090 s each on 16 vCPUs (AMD EPYC).", "r²SCAN+rVV10 force constants in VASP, 4 runs (100 to 103 atoms): 687 to 1,165 s each on 16 vCPUs (AMD EPYC, Intel Xeon).", "r²SCAN+rVV10 elastic constants in VASP, with no result, 2 runs: 1,824 to 1,951 s each on 16 vCPUs (AMD EPYC, Intel Xeon).", "HSE06 levels in VASP, 4 runs (100 to 103 atoms): 194 to 401 s each on 16 vCPUs (AMD EPYC, Intel Xeon).", "r²SCAN optical spectrum in VASP, 4 runs (100 to 103 atoms): 783 to 1,024 s each on 16 vCPUs (AMD EPYC, Intel Xeon).", "r²SCAN+rVV10 elastic constants in VASP, 4 runs (100 to 103 atoms): 1,334 to 1,736 s each on 16 vCPUs (AMD EPYC)."]}